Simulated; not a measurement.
{"formula": "CoPO4", "space_group": "Pna2_1", "property": "a calculation that gave no result", "of": {"calculation": "magnetocrystalline anisotropy", "settings": {"functional": "r2SCAN", "self-consistent": false}}, "method": {"name": "magnetocrystalline anisotropy, for the crystal as relaxed in r²SCAN+U (U = 2.3 eV on Co)", "program": "dft"}, "notes": ["The remaining notes are on the crystal's structure and ground state.", "In our tests on oxides, the gap in r²SCAN with a U missed measured ones by 0.5 eV on average, and was about as often too wide as too narrow.", "r²SCAN+U can choose the wrong magnetic order, or give one to a crystal that really has none."], "caution": "The crystal's structure or ground state is in some doubt; see the notes after the results.", "structure": {"cell": {"a": 10.265, "b": 7.565, "c": 5.016}, "sites": [["Co", "4a", 0.1055, 0.1926, 0], ["P", "4a", 0.172, 0.9646, 0.4915], ["O", "4a", 0.0715, 0.8164, 0.5468], ["O", "4a", 0.1363, 0.1337, 0.6427], ["O", "4a", 0.176, 0.0043, 0.1919], ["O", "4a", 0.1934, 0.3963, 0.0791]], "relaxed_in": "r²SCAN+U (U = 2.3 eV on Co)", "starting_structure": "a calculated one from the Materials Project"}, "ground_state": {"method": "r²SCAN+U", "program": "dft", "energy_above_hull_meV_per_atom": 69, "magnetic_order": "antiferromagnetic"}, "notes_on_the_results": {"notes": ["The anisotropy is not settled, since the spins' response to spin–orbit coupling comes out unstable. An unstable response may be the method's fault, or the calculated collinear order may be no minimum.", "The remaining notes are on the crystal's structure and ground state.", "Another structure of this formula, one from the Materials Project in space group Cmcm, lies 54 meV per atom below the crystal.", "Another structure of this formula, one from the Materials Project in space group Pnma, lies 47 meV per atom below the crystal."]}, "run_times": {"this_calculation": ["r²SCAN single point with force-theorem magnetic anisotropy, stopped by an error, 3 runs (24 atoms, 45 k-points, spin-polarised): 2.2 to 3.6 min each on 16 vCPUs (Intel Xeon), summing to 9.1 min."]}}